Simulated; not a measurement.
{"formula": "Y2CoNi3Si4", "space_group": "P-4m2", "property": "relaxed structure and formation energy", "method": {"name": "r²SCAN", "program": "dft", "known_error": "On magnetic metals in our tests, it missed measured formation enthalpies by 0.08 eV per atom and volumes by 2% on average. Its competing phases and elements may have used any of our builds. Put on one zero, their energies agreed within 0.13 meV per atom in nine of ten, but about one magnetic run in fifty ended in another state."}, "notes": ["A learned potential took the relaxation's first steps, and DFT finished it. No distortion of lower symmetry was looked for, except any that an order of spins or orbitals brings, so the crystal may be unstable against one.", "The hull is built from a list of measured and predicted phases of these elements, in the same method. Most of those were relaxed by a learned potential and then loosely by DFT, which in a few left the potential's cell as it was.", "In our tests the cohesive energies of 22 transition metals missed by 0.4 eV per atom on average, and a compound carries its elements' errors in proportion.", "The states at the Fermi level are averaged over about 0.1 eV.", "A label such as Ni1 counts that element's sites, in the structure's order.", "Our list of phases has no other structure of this formula, so none was compared.", "r²SCAN puts the magnetic metals Cr, Fe and Co too low in energy beside many of their compounds, so one that has been made can seem unstable, most of all where that element is among its competing phases. In our tests, the formation energies of CoSb, Co₂P, Zr₂Co, HfCo₂, FeGe, FeSi and Cr₃Si lay about 0.1 to 0.2 eV per atom above measured ones, but those of Pt's alloys with Cr or Fe (CrPt₃, FePt, FePt₃ and Fe₃Pt) lay about as far below.", "r²SCAN can give a metal moments that are too large, or that the real one lacks, and can choose the wrong order."], "caution": "Some of these results are doubtful; see the notes after them.", "structure": {"cell": {"a": 3.922, "c": 9.518}, "sites": [["Y", "2g", 0, 0.5, 0.251], ["Co", "1a", 0, 0, 0], ["Ni", "1b", 0.5, 0.5, 0], ["Ni", "2g", 0, 0.5, 0.6263], ["Si", "1c", 0.5, 0.5, 0.5], ["Si", "1d", 0, 0, 0.5], ["Si", "2g", 0, 0.5, 0.8716]], "relaxed_in": "r²SCAN", "before_relaxation": {"source": "a calculated one from the Alexandria database", "space_group": "P-4m2", "cell": {"a": 3.942, "c": 9.57}, "sites": [["Y", "2g", 0, 0.5, 0.2513], ["Co", "1a", 0, 0, 0], ["Ni", "1b", 0.5, 0.5, 0], ["Ni", "2g", 0, 0.5, 0.6273], ["Si", "1c", 0.5, 0.5, 0.5], ["Si", "1d", 0, 0, 0.5], ["Si", "2g", 0, 0.5, 0.8712]]}}, "values": {"formation_energy_eV_per_atom": -0.838, "energy_above_hull_meV_per_atom": 7, "cohesive_energy_eV_per_atom": 5.4, "band_gap_eV": 0.0, "states_at_fermi_level_per_eV_per_atom": 0.43, "unenhanced_sommerfeld_coefficient_mJ_per_K2_per_mol_of_atoms": 1.02, "density_g_per_cm3": 5.96, "volume_Å3_per_atom": 14.64, "magnetic_order": "antiferromagnetic", "kind_of_order_is_decided_in_this_method": false, "net_moment_μB_per_formula_unit": 0.0, "dimensions_of_bonding": 3, "is_polar": false, "nearest_neighbours_Å": {"Ni–Si": 2.3, "Co–Si": 2.31, "Y–Si": 3.01}, "neighbours": {"Y": "8 Si (4 at 3.01 and 4 at 3.08 Å), 6 Ni (4 at 3.01 and 2 at 3.09 Å) and 2 Co at 3.09 Å [1 more Si at 3.61 Å]", "Co": "4 Si at 2.31 Å, 4 Ni at 2.77 Å and 4 Y at 3.09 Å", "Ni1": "4 Si at 2.31 Å, 4 Co at 2.77 Å and 4 Y at 3.09 Å", "Ni2": "5 Si (4 at 2.30 and 1 at 2.33 Å) and 4 Y at 3.01 Å", "Si1 and Si2": "4 Ni at 2.30 Å, 4 Si at 2.77 Å and 4 Y at 3.08 Å", "Si3": "2 Co at 2.31 Å, 3 Ni (2 at 2.31 and 1 at 2.33 Å) and 4 Y at 3.01 Å"}, "shortest_distances_of_other_pairs_Å": {"Ni–Ni": 3.67, "Y–Y": 3.92, "Co–Co": 3.92}, "lowest_mixture_of_other_formulas": [{"formula": "YNi2Si2", "space_group": "I4/mmm", "share_of_atoms": 0.75, "formation_energy_eV_per_atom": -0.873, "structure_is_from": "the Materials Project"}, {"formula": "YCo2Si2", "space_group": "I4/mmm", "share_of_atoms": 0.25, "formation_energy_eV_per_atom": -0.76, "structure_is_from": "the Materials Project"}], "energy_above_that_mixture_meV_per_atom": 7}, "notes_on_the_results": {"notes": ["The formation energy is relative to hcp Y (ferromagnetic in r²SCAN, unlike the real metal; the moments lower that metal by about 40 meV per Y atom), ferromagnetic fcc Co (lower in r²SCAN than its usual form), ferromagnetic fcc Ni and diamond Si.", "The magnetic order is undecided, since the lowest states are too close to rank with confidence."]}, "run_times": {"relaxation_and_ground_state": ["The learned potential PET-OMat, first guess at the structure, which DFT may not use (10 atoms): 9 s on 4 vCPUs (AMD EPYC).", "r²SCAN single point, 7 runs (10 atoms): from 10 s (294 k-points, light settings) to 48 s (588 k-points, spin-polarised) on 4 vCPUs (AMD EPYC), summing to 2.9 min.", "r²SCAN single point, 9 runs (spin-polarised): from 16 s (20 atoms, 147 k-points, light settings) to 83 s (40 atoms, 200 k-points) on 16 vCPUs (AMD EPYC), summing to 4.8 min.", "r²SCAN relaxation, 7 runs (spin-polarised): from 18 s (10 atoms, 256 k-points, 5 steps) to 2.0 min (40 atoms, 200 k-points, 4 steps) on 16 vCPUs (AMD EPYC), summing to 5.9 min.", "r²SCAN single point with band energies (20 atoms, 400 k-points, bands at 97 k-points, spin-polarised): 57 s on 16 vCPUs (AMD EPYC).", "Together these used 3.3 vCPU-hours."]}}